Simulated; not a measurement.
{"formula": "Ga7AlSb8", "space_group": "F-43m", "property": "self-trapping of a carrier as a small polaron", "of": {"carrier": "electron"}, "method": {"name": "r²SCAN+rVV10 supercell at one k-point, searched from several distortions in PBEsol, with the carrier's self-interaction avoided by taking its energy from an orbital of the distorted, neutral cell and its forces from a run with a twentieth of it", "program": "VASP 6.6.1, with our DFT code for the permittivities", "known_error": "In 34 cases in oxides and halides, of which only three were free holes, it agreed with measurement on whether a carrier traps itself."}, "notes": ["A starting distortion around a single atom was calculated for Ga, and for no other element.", "Only a few of the crystal's bonds and sites were distorted, so a trap elsewhere isn't ruled out.", "The values leave out spin–orbit coupling.", "The remaining notes are on the crystal's structure and ground state.", "Without spin–orbit coupling, a narrow gap in r²SCAN+rVV10 of a compound of Sb, Te, Hg or Tl can be too wide as well as too narrow.", "With spin–orbit coupling a gap in r²SCAN+rVV10 is usually too narrow, so it needn't be nearer the real one than the gap without."], "values": {"trapping_energy_eV": 0.0}, "structure": {"cell": {"a": 12.222}, "sites": [["Ga", "4a", 0, 0, 0], ["Ga", "24g", 0.0002, 0.25, 0.25], ["Al", "4b", 0.5, 0.5, 0.5], ["Sb", "16e", 0.3746, 0.3746, 0.3746], ["Sb", "16e", 0.875, 0.875, 0.875]], "relaxed_in": "r²SCAN+rVV10", "starting_structure": "an ordered model of a disordered alloy, made by putting other elements into a structure from the Materials Project or the Crystallography Open Database and relaxing it with the learned potential PET-OMat"}, "ground_state": {"method": "r²SCAN+rVV10", "program": "our DFT code", "energy_above_hull_meV_per_atom": 1, "magnetic_order": "none"}, "notes_on_the_results": {"notes": ["The supercell has 64 atoms, and its images lie 12.2 Å apart. In that cell, at one mean-value k-point, away from Γ, VASP relaxed two starting distortions with PBEsol, in which none bound the electron, and then the likeliest of them with r²SCAN+rVV10. In r²SCAN+rVV10, at that k-point, the undistorted cell's lowest empty orbital is 57% on Ga and 42% on Sb, counting only what lies within spheres about the atoms, which would miss much of it if it is s-like.", "No self-trapped electron was found. From the likeliest starting structure it spread too far to count as localised in both functionals, even when the forces that it exerts on the atoms were artificially increased. So the trapping energy is given as 0. A large polaron, wider than the cell, isn't ruled out."]}, "run_times": {"this_property": ["Our DFT code, r²SCAN single point, 2 runs (16 atoms): 11 s (3×3×3 k-mesh) and 19 s (5×5×5 k-mesh) on 4 vCPUs (AMD EPYC).", "Our DFT code, r²SCAN single point with band energies (16 atoms, 4×4×4 k-mesh, bands at 32 k-points): 13 s on 16 vCPUs (AMD EPYC).", "Our DFT code, r²SCAN single point with band energies, 2 runs (16 atoms, 4×4×4 k-mesh): 21 s (bands at 9 k-points) and 25 s (bands at 11 k-points) on 4 vCPUs (AMD EPYC).", "Our DFT code, r²SCAN DFPT Γ-point phonons, permittivity and Born charges with their ground state (16 atoms, 5×5×5 k-mesh, further k-points of its own for the field's response): 2.7 min on 16 vCPUs (AMD EPYC)."]}}